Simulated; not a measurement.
{"step": "CH2C(O)O* + O* → CHC(O)O* + OH*", "face": "Pt(111)", "about": "Part of a network of reactions for the thermal atomic layer deposition of Pt on itself. The slab was cut from the crystal at rev-vdW-DF2's lattice (a = 3.954 Å), and is 6.8 Å thick, with its lowest 50% of atoms held. In rev-vdW-DF2's tests of this slab with Cl, CO and an adatom, a finer k-mesh than the energies' moved an energy of adsorption by up to 0.02 eV (1.5%), a wider cell (where the site was the same) by 0.03 eV (1.7%), and more held layers by 0.04 eV (2.7%), where the percentages are of those energies' mean size.", "method": "Plane-wave PAW DFT in our DFT code. rev-vdW-DF2 made the structures and vibrations, from starts that learned potentials proposed, and r²SCAN+rVV10, optB88-vdW and RPBE are single points on those structures. optB88-vdW is close kin to rev-vdW-DF2, so their agreement shows little, and RPBE has no dispersion, so it binds large fragments too weakly. A star marks what is adsorbed. Each fragment is alone in its cell on a clean face, where a film that grows is crowded and rough. Energies are electronic, with no zero-point energy unless they say so. The slab is Pt76, with its lowest 38 atoms held, in a cell of 1.29 nm² by 25 Å, with a dipole correction. Its k-mesh is 2×2 shifted for structures and 3×3 shifted for energies, which are extrapolated from a Gaussian smearing of 0.2 eV. Each energy had a search for lower electronic states. rev-vdW-DF2's also tested for a magnet, and the other methods have spin only where it found one. Wavenumbers are with the slab held still, so by the reduced mass the stretch of a bond to one of its atoms is too low, by up to about half where that atom is much the lighter. Reactants and products are each at their lowest found, and apart, from runs that aren't among those timed here. Atoms count as bonded within 1.22 times the sum of their covalent radii plus 0.1 Å, and hollows of different stacking aren't told apart.", "search": "The learned potential PET-MAD began 18 scans and 40 guesses with the bonds half made, and refined the lowest, which it also tried at 24 other places. Another learned potential climbed from 32 copies of the lowest tops. DFT tried 2 of the lowest paths, and a lower one may exist. Moves between sites and conformers are taken to be faster than the step. One calculator jumped between all these structures, which is the likely cause of any warning on its trajectory's energy.", "known_errors": ["Against 15 barriers of small molecules on Ru, Rh, Ir and NiAl, derived from measurements (three are those of functionals that match molecular beams, one of them RPBE), the mean absolute error was 0.41 eV (46% of the mean size) in rev-vdW-DF2, 0.50 (55%) in r²SCAN+rVV10, 0.35 (39%) in optB88-vdW and 0.16 (18%) in RPBE. On average rev-vdW-DF2 put the 7 from the gas 0.56 eV (77%) too low, the 5 splittings on the surface 0.29 eV (31%) too low and the 3 recombinations 0.28 eV (22%) too high. In rev-vdW-DF2, 29 differences between them of over 0.2 eV (0.87 on average) were 58% off, and 86% had the right sign. So rev-vdW-DF2 missed our pass mark (0.2 eV and 25%, with differences under 50% off and 85% right in sign). RPBE met it. Trends between faces are barely tested. No measured case had a halogen, a precursor or a large ligand, or was on Mo or a silicide.", "A random 162 steps were searched again on PET-MAD alone, about three times as hard and from another seed. In rev-vdW-DF2 its top was over 0.1 eV lower (about 14% of a typical barrier) in 24, and that much higher in 11. Only 10 of the lower ones were converged saddles that lead to the products, and those were at most 0.5 eV lower.", "As a test of the program alone, VASP made r²SCAN+rVV10 single points on the same structures for 1099 steps of smaller fragments without spin. Its barriers differed from our DFT code's by a mean 0.004 eV (0.6% of their mean size), and by at most 0.03."], "outcome": "The top is a saddle that was converged on DFT's forces, with a negative curvature along its mode. DFT relaxations from its two sides gave the structures before and after it. Those could stop at 0.05 eV/Å, so either may be a shelf and no true minimum.", "top_above_the_reactants_eV": {"rev-vdW-DF2": 1.29, "r²SCAN+rVV10": 1.62, "optB88-vdW": 1.32, "RPBE": 1.03, "range": "0.59 eV, 45% of their mean size (0.33 eV without RPBE)"}, "reaction_energy_eV": {"rev-vdW-DF2": -0.02, "r²SCAN+rVV10": 0.16, "optB88-vdW": 0.0, "RPBE": -0.31, "range": "0.47 eV, 384% of their mean size (0.18 eV without RPBE)", "signs": "differ, but only by RPBE's"}, "rates": {"about": "By transition-state theory, at kT/h over the highest in free energy of the top and the two sides, with no tunnelling, diffusion or count of equivalent paths. Where two fragments meet, a constant is per site, and is to be multiplied by both coverages. The adsorbate's atoms vibrate harmonically on a rigid slab, with imaginary modes and those under 50 cm⁻¹ raised to that, which understates the entropy of what is loosely bound.", "°C": [200, 300, 400], "forward": {"rev-vdW-DF2_zero_point_change_to_the_top_eV": -0.16, "rev-vdW-DF2_prefactor_over_the_top_at_300_°C_per_s": "1.7e+13", "log10_rate_constant_per_s": {"rev-vdW-DF2": [1.2, 3.3, 4.8], "r²SCAN+rVV10": [-2.3, 0.5, 2.4], "optB88-vdW": [0.9, 3.1, 4.6], "RPBE": [3.9, 5.6, 6.8], "range": [6.2, 5.1, 4.4], "range_without_RPBE": [3.5, 2.8, 2.4]}}, "backward": {"rev-vdW-DF2_zero_point_change_to_the_top_eV": -0.15, "rev-vdW-DF2_prefactor_over_the_top_at_300_°C_per_s": "6.1e+12", "log10_rate_constant_per_s": {"rev-vdW-DF2": [0.3, 2.5, 4.1], "r²SCAN+rVV10": [-1.2, 1.3, 3.0], "optB88-vdW": [0.3, 2.5, 4.0], "RPBE": [0.0, 2.3, 3.9], "range": [1.5, 1.2, 1.1], "range_without_RPBE": [1.5, 1.2, 1.1]}}}, "in_rev-vdW-DF2": {"apart": {"CH2C(O)O*": "C to 1 Pt; O to 1 Pt (×2)", "O*": "O to 3 Pt", "CHC(O)O*": "C to 2 Pt; O to 1 Pt", "OH*": "O to 2 Pt"}, "along_the_path": {"before": {"eV_against_the_top_on_the_structures_mesh": -0.78, "parting_C1–H2_Å": 1.1, "forming_H2–O7_Å": 2.73, "bonded": "C to 1 Pt; O to 1 Pt; O to 3 Pt"}, "top": {"eV_against_the_top_on_the_structures_mesh": 0.0, "parting_C1–H2_Å": 1.34, "forming_H2–O7_Å": 1.25, "bonded": "C to 1 Pt; O to 1 Pt; O to 2 Pt"}, "after": {"eV_against_the_top_on_the_structures_mesh": -1.28, "parting_C1–H2_Å": 2.98, "forming_H2–O7_Å": 0.98, "bonded": "C to 2 Pt; O to 1 Pt; O to 2 Pt"}}, "at_the_top": {"bonds_to_the_slab_Å": {"C1–Pt(s)": [2.0], "O5–Pt(s)": [2.03], "O7–Pt(s)": [2.05, 2.05]}, "own_bonds_Å": {"C1–H2": 1.34, "C1–H3": 1.1, "C1–C4": 1.49, "C4–O5": 1.33, "C4–O6": 1.23, "H2–O7": 1.25}, "bader_charge_e": -0.95, "bader_charges_e": {"C1": -0.23, "H2": 0.38, "H3": 0.08, "C4": 1.53, "O5": -0.96, "O6": -1.02, "O7": -0.74}, "work_function_eV": {"clean": 5.95, "with_it": 6.55}, "d_band_centre_of_the_bonded_atoms_when_clean_eV": -2.18, "largest_move_of_a_slab_atom_Å": 0.19, "wavenumbers_cm-1": "1292i 57 122 136 204 305 317 341 445 547 625 649 687 823 880 1096 1121 1157 1223 1589 3009", "structure_Å": "C1 0.00 0.00 2.03; H2 0.41 1.27 1.93; H3 -0.92 0.01 2.64; C4 1.12 -0.69 2.73; O5 2.22 -1.06 2.08; O6 1.05 -0.87 3.94; O7 0.81 2.37 1.51; Pt(s) -0.27 -0.10 0.06; Pt(s) 2.38 -1.02 0.06; Pt(s) -0.51 2.95 0.06; Pt(s) 2.15 1.86 0.04"}}, "run_times": ["a search for a fragment's poses with the learned potential PET-MAD (82 atoms): 692 s on 16 vCPUs (Intel Xeon).", "a search for a step's saddles with the learned potential PET-MAD (83 atoms): 1,967 s on 16 vCPUs (Intel Xeon).", "rev-vdW-DF2 search for a saddle and its ends in our DFT code, with the learned potential PET-MAD choosing the steps (83 atoms): 1,491 s on 16 vCPUs (Intel Xeon).", "rev-vdW-DF2 relaxation of a slab in our DFT code (76 atoms): 85 s on 16 vCPUs (Intel Xeon).", "rev-vdW-DF2 single point on a slab in our DFT code, with a search for lower electronic states, 3 runs (76 to 83 atoms): 26 to 595 s each on 16 vCPUs (AMD EPYC, Intel Xeon).", "r²SCAN+rVV10 single point on a slab in our DFT code, with a search for lower electronic states, 2 runs (76 to 83 atoms): 201 to 406 s each on 16 vCPUs (AMD EPYC, Intel Xeon).", "optB88-vdW single point on a slab in our DFT code, with a search for lower electronic states, 2 runs (76 to 83 atoms): 106 to 263 s each on 16 vCPUs (AMD EPYC, Intel Xeon).", "RPBE single point on a slab in our DFT code, with a search for lower electronic states, 2 runs (76 to 83 atoms): 71 to 88 s each on 16 vCPUs (Intel Xeon).", "searches for saddles and their ends with a learned potential, and not DFT (83 atoms): 19 s on one shared H100.", "rev-vdW-DF2 force constants of an adsorbate by finite differences in our DFT code, 2 runs (83 atoms): 458 to 989 s each on 16 vCPUs (AMD EPYC)."]}